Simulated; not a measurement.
{"material": "amorphous Fe₆₇P₁₈Si₁₀Ni₅", "nominal_atomic_percent": {"Fe": 67.0, "Ni": 5.0, "P": 18.0, "Si": 10.0}, "how_its_cells_were_made": "The learned potential PET-OMat-S 1.0 cooled 4 melts of about 100 atoms (starting temperature 1600 to 1900 K) at 17 to 20 K/ps, with its pressure corrected to DFT's, to 45% of their starting temperature, and then to 300 K in a few ps. VASP, in r²SCAN at one k-point, with collinear spin from a ferromagnetic start, then relaxed each glass's atoms and volume at 0 K. So fast a quench leaves more disorder than a real glass has, and the composition may really crystallise or unmix.", "cell": "Number 2 of 4. One cell's values scatter about the glass's.", "atoms_in_the_cell": {"Fe": 67, "Ni": 5, "P": 18, "Si": 10}, "structure": {"method": "A learned potential's quench, relaxed in r²SCAN by VASP.", "cubic_cell_side_angstrom": 10.563, "positions_angstrom": {"Fe": [[4.0, 6.8, 3.33], [2.4, 6.27, 5.01], [4.61, 2.47, 5.61], [3.25, 10.39, 6.15], [0.32, 9.75, 8.76], [8.15, 3.8, 7.55], [3.29, 8.82, 10.3], [7.58, 6.0, 6.29], [4.99, 10.34, 9.77], [3.57, 0.71, 0.88], [2.33, 4.67, 2.67], [0.77, 0.6, 6.57], [6.51, 3.82, 4.34], [10.56, 3.73, 2.52], [4.21, 8.76, 7.69], [3.02, 9.19, 2.16], [3.95, 4.43, 7.72], [10.34, 6.84, 5.27], [9.19, 4.54, 4.93], [1.25, 0.11, 0.37], [9.25, 0.86, 10.27], [7.85, 8.28, 5.23], [9.58, 7.01, 1.87], [8.59, 2.51, 3.6], [8.68, 2.84, 1.03], [0.91, 1.69, 9.0], [4.81, 4.95, 1.72], [1.08, 7.94, 0.34], [7.43, 7.6, 10.41], [6.1, 5.83, 8.3], [4.57, 2.48, 2.72], [1.95, 1.53, 2.63], [2.67, 10.52, 8.61], [9.9, 3.6, 9.35], [5.3, 8.83, 3.87], [5.2, 7.99, 1.32], [0.42, 2.42, 4.54], [7.97, 4.79, 2.56], [5.52, 10.39, 1.96], [6.27, 6.41, 3.79], [0.28, 3.27, 6.92], [7.43, 8.41, 2.24], [8.59, 9.37, 9.04], [9.3, 1.3, 7.83], [10.2, 0.88, 2.47], [2.75, 4.76, 0.03], [2.71, 2.08, 7.34], [5.71, 10.15, 5.95], [6.87, 8.19, 7.8], [2.5, 3.97, 5.79], [0.52, 5.83, 9.47], [1.49, 5.92, 7.28], [1.67, 8.52, 6.53], [4.97, 5.5, 5.75], [3.53, 6.53, 9.21], [3.95, 0.34, 3.83], [3.57, 2.41, 9.54], [9.54, 8.94, 3.49], [1.36, 7.33, 3.08], [6.97, 4.48, 10.52], [9.42, 9.31, 0.85], [1.23, 10.26, 4.25], [6.32, 1.33, 4.09], [7.92, 0.58, 2.12], [5.78, 2.93, 8.59], [9.44, 7.79, 7.37], [9.04, 0.41, 4.92]], "Ni": [[4.8, 0.91, 7.7], [8.49, 5.93, 8.96], [6.99, 1.73, 6.47], [6.98, 0.59, 8.71], [6.25, 1.75, 0.35]], "P": [[8.57, 6.56, 3.9], [9.01, 2.46, 5.87], [4.85, 4.58, 9.87], [0.31, 2.2, 0.69], [5.33, 7.9, 9.5], [1.75, 7.85, 8.69], [9.66, 7.62, 9.82], [0.75, 9.37, 2.16], [6.14, 3.95, 6.65], [7.27, 9.93, 3.88], [7.82, 2.49, 9.41], [3.12, 2.97, 1.23], [6.72, 2.78, 2.22], [2.48, 1.68, 5.01], [6.66, 6.22, 1.43], [0.81, 4.83, 4.45], [3.58, 6.71, 6.88], [10.2, 9.17, 5.7]], "Si": [[3.07, 6.82, 1.21], [1.76, 3.95, 8.62], [9.81, 5.4, 7.22], [8.01, 10.07, 6.91], [3.02, 8.61, 4.54], [7.16, 10.02, 0.22], [0.88, 5.71, 1.23], [9.19, 5.12, 0.5], [5.66, 7.64, 5.9], [4.21, 4.45, 4.0]]}}, "density": {"method": "The volume that VASP's r²SCAN gave after the learned potential's quench.", "known_error": "Against 31 measured amorphous metals it was 3% high on average, and its root-mean-square error in a change was 9%.", "g_per_cm3": 6.87}}